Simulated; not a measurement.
{"formula": "Ga2AsP", "space_group": "P-4m2", "property": "elastic stiffness", "method": {"name": "r²SCAN, from the stresses under strains of about 1% with the atoms relaxed, at 0 K", "program": "dft", "known_error": "In our tests of r²SCAN on semiconductors and insulators without moments, the bulk modulus was typically 6% from the measured one (167 crystals), and the shear modulus 4%, mostly too high (57)."}, "notes": ["The constants are the independent ones, in Voigt's notation, with x along a and y in the plane of a and b.", "The first three moduli are a polycrystal's, as Hill's means of Reuss's and Voigt's bounds, and they give the sound speeds and the Debye temperature. The hydrostatic bulk modulus is a single crystal's, in the limit of zero pressure. The minimum conductivity is Cahill's estimate of what vibrations alone would carry in the same solid fully disordered, at high temperature, and isn't the crystal's.", "An elastically stable crystal can still have unstable vibrations.", "The remaining notes are on the crystal's structure and ground state.", "The gap in r²SCAN is typically 20 to 30% too narrow, by our tests."], "values": {"bulk_modulus_GPa": 79.9, "shear_modulus_GPa": 52.6, "young_modulus_GPa": 130, "poisson_ratio": 0.23, "elastically_stable": true, "elastic_constants_GPa": {"C11": 159, "C12": 25.4, "C13": 55.1, "C33": 130, "C44": 66.3, "C66": 37.1}, "density_g_per_cm3": 4.75, "hydrostatic_bulk_modulus_GPa": 79.9, "bulk_modulus_bounds_GPa": [79.9, 79.9], "shear_modulus_bounds_GPa": [50.5, 54.8], "universal_anisotropy_index": 0.42, "bulk_over_shear_modulus": 1.52, "young_moduli_along_x_y_z_GPa": [136, 136, 96.7], "linear_compressibilities_along_x_y_z_per_TPa": [4.18, 4.18, 4.16], "longitudinal_sound_speed_km_per_s": 5.62, "transverse_sound_speed_km_per_s": 3.33, "mean_sound_speed_km_per_s": 3.69, "debye_temperature_K": 395, "minimum_lattice_thermal_conductivity_W_per_m_K": 0.89}, "structure": {"cell": {"a": 3.929, "c": 5.559}, "sites": [["Ga", "2g", 0, 0.5, 0.2585], ["As", "1a", 0, 0, 0], ["P", "1c", 0.5, 0.5, 0.5]], "relaxed_in": "r²SCAN", "starting_structure": "an ordered model of a disordered alloy, made by putting other elements into a structure from the Materials Project or the Crystallography Open Database and relaxing it with the learned potential PET-OMat"}, "ground_state": {"method": "r²SCAN", "program": "dft", "energy_above_hull_meV_per_atom": 8, "magnetic_order": "none"}, "run_times": {"this_property": ["r²SCAN relaxation in a fixed cell for the elastic constants, 4 runs (4 atoms, 216 k-points): from 9 s (2 steps) to 14 s (4 steps) on 4 vCPUs (AMD EPYC), summing to 45 s."]}}